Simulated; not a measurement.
{"formula": "Ti2NiIrCu2Ga2", "space_group": "P-4m2", "property": "optical response and colour of a metal", "method": {"name": "r²SCAN", "program": "dft", "known_error": "In our tests on 21 metals, its reflectance near 633 nm missed the measured one by 4 percentage points in the median, but by 19 to 28 in copper, TiN and AuAl₂, and in an earlier test by 38 in VN."}, "notes": ["The spectrum is that of independent particles, without local fields or spin–orbit coupling. The free electrons' damping isn't calculated, but taken as 0.1 eV. The transitions between bands are smeared by 0.1 eV, and their lifetimes, which would smooth peaks and dips, are left out.", "A reflectance is a flat surface's at normal incidence, and the colour is that of its mirror reflection in daylight. They and ε are means over polarisations. The film is free-standing and has that mean ε, and the sunlight is AM1.5G. The sphere is far smaller than the wavelength, and a value for a range is a mean over photon energy. The dip is the lowest clear local minimum from 390 to 750 nm, and its place is only rough.", "r²SCAN puts the filled d bands of Cu too high, so any transitions from them begin too low, in a true metal by some tenths of an eV.", "The lowest plasmon is taken as the first energy at which ε₁ rises through zero with an ε₂ under 2, or under 5 if that zero is sharp. The strongest peak of energy loss can lie far higher. Over 8 eV ε₁ often grazes zero, so the plasmon can be many eV wide, and another zero could have counted. Its energy hasn't been tested against measurement."], "structure": {"cell": {"a": 4.201, "c": 6.071}, "sites": [["Ti", "2g", 0, 0.5, 0.2459], ["Ni", "1a", 0, 0, 0], ["Ir", "1c", 0.5, 0.5, 0.5], ["Cu", "1b", 0.5, 0.5, 0], ["Cu", "1d", 0, 0, 0.5], ["Ga", "2g", 0, 0.5, 0.7634]], "relaxed_in": "r²SCAN", "starting_structure": "a calculated one from the Open Quantum Materials Database"}, "values": {"unscreened_plasma_energy_of_free_electrons_eV": 3.22, "least_unscreened_plasma_energy_over_polarisations_eV": 3.1, "polarisation_of_plasmon_and_onset": "along c", "lowest_plasmon_eV": 15.75, "interband_onset_eV": null, "reflectance_percent": {"450 nm": 44, "550 nm": 49, "633 nm": 52, "650 nm": 52}, "permittivity_at_633_nm": {"ε1": 7.2, "ε2": 23}, "dip_in_reflectance": {"wavelength_nm": 450, "reflectance_percent": 44}, "interband_ε2": {"0.5 eV": 18, "0.75 eV": 19, "1 eV": 30, "1.25 eV": 24, "1.5 eV": 21, "2 eV": 22, "3 eV": 15, "5 eV": 11}, "colour_CIELAB": {"L*": 76, "a*": 1, "b*": 5, "C*": 5}, "sunlight_absorbed_by_an_opaque_piece_percent": 49, "daylight_through_a_10_nm_film_percent": 23, "width_of_hyperbolic_range_eV": 0.0, "absorption_of_a_small_sphere_in_water_um2_per_um3": {"400 to 700 nm": 11, "700 to 1350 nm": 4.5}, "mean_interband_ε2_from_800_to_2500_nm": 23}, "ground_state": {"method": "r²SCAN", "program": "dft", "energy_above_hull_meV_per_atom": 77, "magnetic_order": "none"}, "notes_on_the_results": {"notes": ["The free electrons' plasma energy is 3.22 eV (3.1 across c and 3.5 along c). The plasmon is given for light polarised along c, where the crystal conducts best. That polarisation's ε₁ first rises through zero at 0.65 eV, but with an ε₂ of 24 that is too damped to count as a plasmon. The lowest zero that is sharp, or has little loss, is the plasmon at 15.75 eV.", "Up to 8 eV, the mean ε₂ of the transitions between bands has local peaks of 31 at 1.0 eV and 19 at 3.6 eV. For light polarised along c, the ε₂ of the transitions between bands is already over 1 at 0.3 eV, the lowest energy that is looked at, so no onset is given. A clear window, in which it stays under 1 just above the plasmon, is looked for only where the plasmon lies under 5 eV.", "At 633 nm, depending on the polarisation, it reflects 51% across c and 54% along c, a contrast of 3 points.", "The absorption of a small sphere of it in water has no strong, clear peak between 0.5 and 5 eV, but rises to 49 μm² per μm³ by 5 eV. The sphere's plasmon needs ε₁ near −3.5 and a small ε₂.", "From 3.88 eV to 4.11 eV, ε₁ is negative for one polarisation and positive for another. But to count as hyperbolic it has to be larger in size than ε₂ in both, and no such range is 0.05 eV wide. Within that stretch it comes nearest at 3.94 eV, where ε is −1.5 + 19i across c and 1.5 + 19i along c."]}, "run_times": {"this_property": ["r²SCAN single point with independent-particle optics (8 atoms, 500 k-points, 117 bands, k·p interpolation between the k-points): 88 s on 4 vCPUs (AMD EPYC)."]}}